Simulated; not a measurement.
{"formula": "SrCd2Sb2", "space_group": "P-3m1", "property": "the gap and the moments in a hybrid functional", "method": {"name": "a hybrid functional, starting from the crystal as relaxed in r²SCAN+rVV10", "program": "dft", "settings": {"hybrid": "PBE0"}, "run_in": "PBE0", "as_run": ["The DFT code calculated the crystal as relaxed in r²SCAN+rVV10, with no atom moved, in PBE0, which has 25% exact exchange at every range, with the rest of exchange and correlation from PBE."], "in_general": "Bands and any moments are made self-consistent in the hybrid from the ground state's magnetic order, with atoms held and without spin–orbit coupling. The less a crystal screens, the more exact exchange it needs. In our tests against 125 nonmagnetic solids' measured gaps, HSE06 was mostly nearer where PBE0 gave under 5 eV, which averaged 0.5 too wide. PBE0 was nearer above. Beyond 6.5 eV both fell short. The DFT code gives the levels and the moments, and our own scripts find the band edges among them."}, "notes": ["The DFT code calculated the crystal as relaxed in r²SCAN+rVV10, with no atom moved, in PBE0, which has 25% exact exchange at every range, with the rest of exchange and correlation from PBE."], "structure": {"cell": {"a": 4.723, "c": 7.816}, "sites": [["Sr", "1a", 0, 0, 0], ["Cd", "2d", "1/3", "2/3", 0.3691], ["Sb", "2d", "1/3", "2/3", 0.7496]], "relaxed_in": "r²SCAN+rVV10", "starting_structure": "a measured one from the Crystallography Open Database"}, "values": {"band_gap_by_PBE0_in_eV": 1.21}, "notes_on_the_results": {"notes": ["Band gap (PBE0): 1.21 eV, indirect, from Γ to a point near k = (0, 0, 0.09). At their nearest, the two edges' k-points lie 0.08 Å⁻¹ apart. The least direct gap is 1.23 eV, at Γ. r²SCAN+rVV10's own gap is 0.38 eV, and its least direct gap is 0.43 eV. Here k is in the reciprocal axes of the conventional cell."]}, "run_times": {"this_calculation": ["PBE0 single point (5 atoms, 144 k-points): 12 s on 16 vCPUs (AMD EPYC).", "PBE0 single point with band energies (5 atoms, 144 k-points, bands at 3 k-points): 26 s on 16 vCPUs (Intel Xeon).", "Together these used 10 vCPU-minutes."]}}